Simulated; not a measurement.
{"formula": "CoRh2Ir", "space_group": "Pmmm", "property": "electric field gradients and quadrupole couplings", "method": {"name": "r²SCAN", "program": "dft", "known_error": "These runs use the DFT code's usual PAW data, as the ground state did."}, "notes": ["The gradients are for atoms at rest. Vzz is the tensor's principal value of largest size. A coupling is the size of eQVzz/h, for the isotope's tabulated quadrupole moment Q (Stone, IAEA, INDC(NDS)-0833, 2021).", "Spin–orbit coupling is left out, which can move the gradients at and beside Ir. In our tests it moved some heavy elements' by next to nothing, and Bi's in Bi₂Se₃ by over half.", "The gradients are those of the magnetic state, whose order, uneven filling of the orbitals or slight distortion can give a site a gradient or an asymmetry that the structure's symmetry forbids. Where it makes a site's atoms differ, the largest is given. An NQR line leaves out the hyperfine field of that order, which would split it.", "The remaining notes are on the crystal's structure and ground state.", "r²SCAN puts the magnetic metals Cr, Fe and Co too low in energy beside many of their compounds, so one that has been made can seem unstable, most of all where that element is among its competing phases.", "r²SCAN can give a metal moments that are too large, or that the real one lacks, and can choose the wrong order."], "caution": "Some of these results are doubtful; see the notes after them.", "structure": {"cell": {"a": 2.673, "b": 3.766, "c": 5.276}, "sites": [["Co", "1a", 0, 0, 0], ["Rh", "2t", 0.5, 0.5, 0.2447], ["Ir", "1c", 0, 0, 0.5]], "relaxed_in": "r²SCAN", "starting_structure": "a calculated one from the Alexandria database"}, "values": {"sites": {"Co": {"Vzz_1e21_V_per_m2": 2.61, "asymmetry": 0.41, "isotope": "59Co", "quadrupole_coupling_size_MHz": 26.5, "highest_NQR_line_MHz": 5.57}, "Rh": {"Vzz_1e21_V_per_m2": -1.59, "asymmetry": 0.17}, "Ir": {"Vzz_1e21_V_per_m2": 2.31, "asymmetry": 0.08, "Vzz_axis": "along b", "isotope": "191Ir", "quadrupole_coupling_size_MHz": 45.6, "highest_NQR_line_MHz": 22.8}}}, "ground_state": {"method": "r²SCAN", "program": "dft", "energy_above_hull_meV_per_atom": 58, "magnetic_order": "antiferromagnetic"}, "notes_on_the_results": {"notes": ["At Ir, a coarser mesh of k-points changes the gradient by 5%.", "By Löwdin's projections in the DFT code, Ir's d orbitals hold 7.86 electrons, and dxy + dx²−y² − (dxz + dyz)/2 − dz² is +0.02, with z along the axis of Vzz. These counts move charge from anions to cations, so they compare only between sites with like neighbours, and to about 0.03 electron. A positive imbalance makes Vzz more positive, but uneven p orbitals, which aren't counted, often outweigh it.", "The gradient at Ir is less sure than the known error says.", "At Co and Rh, a coarser mesh of k-points may change the gradient by up to a quarter, or by 0.04 × 10²¹ V/m² where it is small."]}, "run_times": {"this_property": ["r²SCAN single point with electric field gradients (8 atoms, 3,680 k-points, spin-polarised): 1.8 min on 16 vCPUs (Intel Xeon).", "r²SCAN single point with electric field gradients on a coarser k-mesh as a check (8 atoms, 1,768 k-points, spin-polarised): 93 s on 16 vCPUs (Intel Xeon).", "r²SCAN single point (8 atoms, 2,000 k-points, spin-polarised): 63 s on 16 vCPUs (Intel Xeon).", "Together these used 70 vCPU-minutes."]}}